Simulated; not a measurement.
{"formula": "Ba2YbReO6", "space_group": "Fm-3m", "property": "surface energy and work function", "of": {"face": "(1 0 0)", "terminations": ["O, with 2 Ba at 0.12 Å beneath it as cut", "YbReO4, with O at 1.97 Å beneath it as cut"]}, "method": {"name": "r²SCAN on a slab", "program": "dft"}, "notes": ["The cut breaks 23.1 Ba–O (2.96 Å), 2.9 Re–O (1.98 Å) and 2.9 Yb–O (2.22 Å) bonds per nm², for the two new faces together.", "The slab's two sides differ, so its energy and stress are their means, and any pair of numbers is in the order of the terminations.", "The slab is bare and stoichiometric. A learned potential (PET-OMat) chose its cut and starting positions, from which r²SCAN relaxed it, with its middle held.", "The values leave out spin–orbit coupling.", "The remaining notes are on the crystal's structure and ground state.", "r²SCAN binds trivalent Yb too weakly, by about 0.6 eV for each Yb atom beyond its usual error, and divalent YbCl₂ by 0.4, in our tests against measurement. It also puts Yb's filled 4f levels too high, which narrows the gap of a compound of divalent Yb or closes it.", "r²SCAN can give a metal moments that are too large, or that the real one lacks, and can choose the wrong order."], "caution": "Some of these results are doubtful; see the notes after them.", "values": {"mean_surface_energy_J_per_m2": null, "work_function_eV": null}, "structure": {"cell": {"a": 8.34}, "sites": [["Ba", "8c", 0.25, 0.25, 0.25], ["Yb", "4a", 0, 0, 0], ["Re", "4b", 0.5, 0.5, 0.5], ["O", "24e", 0.2663, 0, 0]], "relaxed_in": "r²SCAN", "starting_structure": "a calculated one from the Materials Project", "slab": {"atoms": 40, "thickness_A": 16.8, "surface_cell": {"a": 5.88, "b": 5.88, "gamma": 90.0}}}, "ground_state": {"method": "r²SCAN", "program": "dft", "energy_above_hull_meV_per_atom": 0, "magnetic_order": "antiferromagnetic", "kind_of_order_is_decided_in_this_method": false}, "notes_on_the_results": {"notes": ["Those differ slightly, which adds to the error of any difference between the runs, and can by itself fail a check.", "The slab, or the cell that it's set against, may not have kept the crystal's state of spins and orbitals. So its figures are unreliable, and none is given as a value.", "The remaining notes are on the crystal's structure and ground state.", "The magnetic order is undecided, since the lowest states are too close to rank with confidence.", "In its magnetic order, a distortion strains the crystal by up to 0.5% and shifts atoms by up to 0.02 Å, which is averaged out in the structure that is given.", "With an open 4f shell on Yb, the crystal may really have a gap: in our tests r²SCAN left none in NaYbS₂, to which HSE06 gave 2.2 eV.", "The ground state leaves out spin–orbit coupling, which is strong on Re, and can change or remove the moments, and with them the order and any gap.", "A further run with spin–orbit coupling ended with markedly other moments than the ground state's, which may or may not be the coupling's doing."], "on_the_method": {"known_error": "None applies, since it gives no value."}}, "run_times": {"this_property": ["The learned potential PET-OMat, first guess at the structure, which DFT may not use (20 atoms): 10 s on 4 vCPUs (AMD EPYC).", "The learned potential PET-OMat, screening and relaxations of candidate slabs, 4 runs: from 1.7 min (at most 96 atoms, 1 face) to 4.5 min (at most 96 atoms, 5 faces) on 16 vCPUs (AMD EPYC), summing to 11 min.", "r²SCAN relaxation in a fixed cell, with its SCF unconverged, 2 runs (40 atoms, spin-polarised, cell with vacuum): 13 min (49 k-points) and 15 min (35 k-points) on 16 vCPUs (AMD EPYC).", "r²SCAN relaxation in a fixed cell, 2 runs (40 atoms, spin-polarised, cell with vacuum): 45 min (49 k-points, 6 steps) and 62 min (35 k-points, 7 steps) on 32 vCPUs (AMD EPYC).", "r²SCAN single point, with its SCF unconverged, 2 runs (40 atoms, spin-polarised, cell with vacuum): 22 min (100 k-points) and 28 min (70 k-points) on 16 vCPUs (AMD EPYC).", "r²SCAN single point, 2 runs (40 atoms, spin-polarised, cell with vacuum): 29 min (100 k-points) and 43 min (70 k-points) on 32 vCPUs.", "r²SCAN single point, 5 runs (spin-polarised): from 33 s (20 atoms, 800 k-points) to 13 min (60 atoms, 60 k-points, cell with vacuum) on 16 vCPUs (AMD EPYC), summing to 26 min.", "r²SCAN relaxation in a fixed cell, 2 runs (60 atoms, 28 k-points, spin-polarised, cell with vacuum, 7 steps): 6.6 to 7.1 min each on 16 vCPUs (AMD EPYC).", "Together these used 130 vCPU-hours.", "These runs were for 4 cuts of its faces together."]}}